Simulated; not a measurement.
{"formula": "SnGeTe2", "space_group": "Pm", "property": "dielectric response", "method": {"name": "r²SCAN perturbation theory for the field, and r²SCAN+rVV10 finite displacements for the vibrations, at 0 K", "program": "dft", "known_error": "In our tests against measurements, in r²SCAN, electronic permittivities were typically 5% off (81 crystals)."}, "notes": ["The remaining notes are on the crystal's structure and ground state.", "With spin–orbit coupling a gap in r²SCAN+rVV10 is usually too narrow, so it needn't be nearer the real one than the gap without."], "caution": "Some of these results are doubtful; see the notes after them.", "structure": {"cell": {"a": 4.478, "b": 4.32, "c": 6.234, "beta": 92.43}, "sites": [["Sn", "1a", 0, 0, 0], ["Ge", "1b", 0.4589, 0.5, 0.5198], ["Te", "1a", 0.0429, 0, 0.4858], ["Te", "1b", 0.5253, 0.5, 0.9706]], "relaxed_in": "r²SCAN+rVV10", "starting_structure": "an ordered model of a disordered alloy, made by putting other elements into a structure from the Materials Project or the Crystallography Open Database and relaxing it with the learned potential PET-OMat"}, "values": {"static_permittivity": null, "electronic_permittivity": null, "ionic_permittivity": null, "refractive_index": null, "principal_refractive_indices": null, "birefringence": null, "reflectance_below_the_gap": null, "electronic_polarisability_Å3_per_formula_unit": null, "static_permittivity_tensor": null, "electronic_permittivity_tensor": null, "born_charges_e": null, "infrared_active_frequencies_cm-1": null, "permittivity_that_each_adds": null, "other_optical_frequencies_cm-1": null, "highest_polar_longitudinal_frequency_cm-1": null}, "ground_state": {"method": "r²SCAN+rVV10", "program": "dft", "energy_above_hull_meV_per_atom": 34, "magnetic_order": "none"}, "notes_on_the_results": {"notes": ["The numbers that follow are only as calculated, and are too unsure to count as results. In r²SCAN+rVV10 the least direct gap is only 0.14 eV, which is too small for us to rely on the response to a field.", "Electronic permittivity ε∞, with the ions held: 38.88 along b, and from 32.72 to 38.62 in the plane of a and c, with a mean of 36.74. Well below the gap and above the vibrations, the mean gives a refractive index of 6.061, and the birefringence is 0.515. The least direct gap is only 0.14 eV in r²SCAN, whose gaps are usually too narrow, so the electronic permittivity and the figures that follow from it may be too large. In our tests r²SCAN's ε∞ was 7% above measurement in GaAs, but 29% in Cu₂O, whose band edge has d states.", "Born charges in e, as means over directions: Sn +6.22 (principal values +5.47, +6.08 and +7.11), Ge +3.71 (principal values +1.87, +4.21 and +5.06), Te1 −4.66 (principal values −5.66, −5.49 and −2.84), Te2 −5.27 (principal values −6.42, −5.65 and −3.74).", "Static permittivity, with the ions free and the cell held: 118 along b, and from 57.1 to 124 in the plane of a and c, with a mean of 99.6. Of the 62.8 that the ions add to the mean permittivity, 16.3 comes from the vibration at 80 cm⁻¹ (kinetic energy 69% Ge and 30% Te), 15.4 from that at 80 cm⁻¹ (67% Te and 28% Sn) and 8.49 from that at 60 cm⁻¹ (49% Sn, 41% Te and 10% Ge). The lowest vibration that adds 0.1 or more is at 44 cm⁻¹ (47% Te, 39% Sn and 14% Ge), and adds 5.12. The polar vibrations' mean frequency, weighted by what each adds and taken over inverse squares, is 67 cm⁻¹.", "Optical vibrations at Γ, without the longitudinal shift, in cm⁻¹: 44*, 46*, 60*, 80*, 80*, 93*, 109*, 115*, 139*. Those marked * are infrared-active. The lowest optical vibration's kinetic energy is 47% Te, 39% Sn and 14% Ge, and the highest one's 68% Ge and 32% Te. With the field that a long polar wave brings, the highest frequency in any direction is 150 cm⁻¹, and that vibration's kinetic energy is 50% Ge, 38% Te and 12% Sn.", "Spin–orbit coupling closes the gap in r²SCAN+rVV10, so these values, which leave it out, may be far off.", "The remaining notes are on the crystal's structure and ground state.", "In r²SCAN+rVV10, a gap as narrow as this crystal's is often half the real one, or less."]}, "run_times": {"this_property": ["r²SCAN+rVV10 finite-difference Γ-point phonons with their ground state (4 atoms, 336 k-points): 51 s on 16 vCPUs (AMD EPYC).", "r²SCAN DFPT permittivity and Born charges with their ground state (4 atoms, 336 k-points, 1,560-point k-mesh for the density and further k-points of its own for the field's response): 3.2 min on 16 vCPUs (AMD EPYC).", "Together these used 64 vCPU-minutes."]}}